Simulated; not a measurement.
{"formula": "Mg3CdO4", "space_group": "Cmmm", "property": "lattice thermal conductivity", "of": {"temperature_K": 600}, "method": {"name": "the phonons' Boltzmann equation with three-phonon, four-phonon and isotope scattering, and wave-like tunnelling between branches, on forces from r²SCAN", "program": "The DFT code, phono3py 4.13 and FourPhonon 1.3, with our own scripts for the force constants", "known_error": "In our test of r²SCAN near 300 K on 7 crystals with such strongly damped phonons, it was typically a factor of 1.4 from the measured value, and mostly too low."}, "notes": ["Mg and Cd are ordered here on sites with like surroundings, over which a real sample may mix them at random. The conductivity is the ordered model's. Scattering by disorder is left out, so the disordered alloy's may be several times lower, above all where it mixes unlike masses.", "The conductivity is a mean over directions, for the perfect lattice as it is at 0 K, whether or not that survives to this temperature.", "The force constants were fitted to the forces in 140 randomly displaced supercells, with Born charges found by perturbation theory with r²SCAN.", "The strongest bonds set the cubic forces' share, which says little of a loosely held atom.", "The carriers' medians are weighted by the heat that each mode carries, and that of the free path needn't be the product of the other two. These medians follow whichever modes still carry the heat, so more scattering can raise them.", "Branches are counted from the lowest at each wavevector.", "The phonons' mesh has 1,530 wavevectors, and a listed mode's share of the heat is that of all its equivalent wavevectors together. The modes nearest Γ also stand for the longer waves that the mesh misses, so their shares, and those of the lowest frequencies, depend on the mesh. The four-phonon rates are sampled at random, so the lifetime and share of a mode that is scattered mostly that way can be far off.", "Tunnelling between branches is in the conductivity, and is left out of the shares of the heat and of the medians.", "An element's sites are numbered in the order in which the structure lists them.", "Wavevectors q are in the reciprocal axes of the conventional cell.", "The remaining notes are on the crystal's structure and ground state.", "The gap in r²SCAN is typically 20 to 30% too narrow, by our tests."], "caution": "Some of these results are doubtful; see the notes after them.", "values": {"conductivity_W_per_m_K": 4.4, "conductivity_by_axis_W_per_m_K": {"a": 4.2, "b": 3.7, "c": 5.2}, "isotopically_pure_conductivity_W_per_m_K": 4.4, "conductivity_in_100_nm_grains_W_per_m_K": 3.5, "conductivity_by_axis_within_one_100_nm_grain_W_per_m_K": {"a": 3.2, "b": 3.0, "c": 4.4}, "frequency_below_which_heat_is_carried_in_100_nm_grains_cm-1": {"50%": 119, "90%": 388}, "percent_of_heat_by_the_lowest_three_branches_in_100_nm_grains": 61, "lattice_thermal_diffusivity_mm2_per_s": 1.2, "isochoric_heat_capacity_MJ_per_m3_K": 3.76, "heat_carriers": {"median_free_path_nm": 9.4, "median_speed_km_per_s": 3.8, "median_lifetime_ps": 2.7, "percent_of_heat_capacity_that_carries_half_the_heat": 0.85}, "frequency_below_which_heat_is_carried_cm-1": {"50%": 96, "90%": 370}, "percent_of_heat_by_frequency_cm-1": {"0 to 50": 24, "50 to 100": 28, "100 to 150": 17, "150 to 200": 4, "200 to 250": 7, "250 to 300": 4, "300 to 350": 4, "350 to 400": 6, "400 to 450": 4, "over 450": 3}, "percent_of_heat_by_branch": {"1": 16, "2": 33, "3": 20, "4": 2, "5": 4, "6": 3, "7 to 24": 21}, "modes_that_carry_the_most_heat": [{"branch": 1, "at": "q = (1/9, 0, 1/17)", "equivalent_wavevectors": 4, "frequency_cm-1": 41, "speed_km_per_s": 4.4, "lifetime_ps": 39, "percent_of_heat": 4.1}, {"branch": 2, "at": "q = (1/9, 1/5, 1/17)", "equivalent_wavevectors": 8, "frequency_cm-1": 53, "speed_km_per_s": 4.3, "lifetime_ps": 18, "percent_of_heat": 3.5}, {"branch": 2, "at": "q = (1/9, 0, 0)", "equivalent_wavevectors": 2, "frequency_cm-1": 28, "speed_km_per_s": 4.7, "lifetime_ps": 51, "percent_of_heat": 3.1}, {"branch": 2, "at": "q = (0, 1/5, 0)", "equivalent_wavevectors": 2, "frequency_cm-1": 35, "speed_km_per_s": 4.5, "lifetime_ps": 36, "percent_of_heat": 2.8}, {"branch": 2, "at": "q = (0, 0, 1/17)", "equivalent_wavevectors": 2, "frequency_cm-1": 30, "speed_km_per_s": 4.7, "lifetime_ps": 40, "percent_of_heat": 2.7}, {"branch": 2, "at": "q = (1/9, 0, 1/17)", "equivalent_wavevectors": 4, "frequency_cm-1": 41, "speed_km_per_s": 4.5, "lifetime_ps": 22, "percent_of_heat": 2.4}, {"branch": 3, "at": "q = (1/9, 0, 0)", "equivalent_wavevectors": 2, "frequency_cm-1": 46, "speed_km_per_s": 7.6, "lifetime_ps": 14, "percent_of_heat": 2.4}, {"branch": 1, "at": "q = (0, 1/5, 0)", "equivalent_wavevectors": 2, "frequency_cm-1": 35, "speed_km_per_s": 4.3, "lifetime_ps": 28, "percent_of_heat": 2.0}], "heat_capacity_weighted_anharmonic_linewidth_percent_of_frequency": 5.9, "that_linewidth_without_four_phonon_scattering_percent": 3.6, "cubic_forces_at_classical_thermal_displacements_percent_of_harmonic": 21, "four_phonon_percent_of_heat_carrying_phonons_scattering": 16, "tunnelling_percent_of_conductivity": 17}, "structure": {"cell": {"a": 6.186, "b": 8.719, "c": 3.07}, "sites": [["Mg", "2a", 0, 0, 0], ["Mg", "4f", 0.25, 0.25, 0.5], ["Cd", "2b", 0.5, 0, 0], ["O", "4h", 0.2282, 0, 0.5], ["O", "4i", 0, 0.2402, 0]], "relaxed_in": "r²SCAN", "starting_structure": "a calculated one from the Alexandria database"}, "ground_state": {"method": "r²SCAN", "program": "dft", "energy_above_hull_meV_per_atom": 77, "magnetic_order": "none"}, "notes_on_the_results": {"notes": ["The conductivity would be 23% higher without four-phonon scattering, and unchanged in the relaxation-time approximation.", "Our own correction for the longest sound waves, which phono3py's mesh samples poorly, gives 10% of the conductivity.", "The grains' walls are taken to scatter every phonon. The conductivity in grains includes 0.74 W/(m K) of tunnelling, which was calculated again with the walls' scattering added to the modes' widths. The values by axis within one grain include tunnelling.", "Tunnelling isn't calculated again for the mean values without four-phonon scattering and with one isotope of each element, but is held at 0.74 W/(m K).", "By the fitted force constants, the lowest optical mode at Γ is 156 cm⁻¹, moving the atoms mostly along c, with 53% of its kinetic energy on Cd, 28% on Mg (19% on Mg2) and 20% on O (17% on O2); and the lowest mode of the waves that double the cell, at q = (1/2, 1/2, 0), is 102 cm⁻¹, moving the atoms mostly along c, with 91% of its kinetic energy on Cd. A mode can be low because its atoms are heavy, so these shares needn't show which atom is held most loosely.", "At 600 K its phonons are strongly damped. Heat then also shifts their frequencies, which is left out, and can change the value by a third or more.", "A separate calculation of its harmonic spectrum, by frozen waves, found no imaginary mode at its own wavevectors."]}, "run_times": {"this_property": ["Drawing of randomly displaced supercells: 1 s on 4 vCPUs (Intel Xeon).", "r²SCAN single point, 142 runs: from 6 s (24 atoms, 2×2×2 k-mesh) to 19 s (40 atoms, 12 k-points) on 4 vCPUs (AMD EPYC), summing to 27 min.", "r²SCAN single point, 2 runs (40 atoms, 18 k-points): 10 to 11 s each on 16 vCPUs (AMD EPYC).", "r²SCAN DFPT permittivity and Born charges with their ground state (8 atoms, 120 k-points, further k-points of its own for the field's response): 20 s on 4 vCPUs (AMD EPYC).", "phono3py and FourPhonon, phonon Boltzmann transport with three-phonon scattering and randomly sampled four-phonon processes, after a fit of force constants to given forces (8 atoms, 1,530 three-phonon q-points): 3.6 min on 16 vCPUs (Intel Xeon).", "Together these used 2.9 vCPU-hours."]}}